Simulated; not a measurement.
{"formula": "Na2ZnAsH", "space_group": "P2_1/m", "property": "effective masses", "method": {"name": "r²SCAN without spin–orbit coupling or phonons, as the bare bands' conductivity masses, averaged over each edge's carriers at 300 K", "program": "The DFT code and BoltzTraP2 26.3.1", "known_error": "In our tests against HSE06 with spin–orbit coupling, r²SCAN's mean masses were 8% off for the electrons of 12 semiconductors and 13% off for the holes of nine, which were mostly too light."}, "notes": ["A carrier's mass is the harmonic mean over directions.", "The distance to the next band is the least at one k-point, among the states within 0.1 eV of the edge.", "Coordinates of k are in the reciprocal axes of the conventional cell.", "The remaining notes are on the crystal's structure and ground state.", "The gap in r²SCAN is typically 20 to 30% too narrow, by our tests."], "caution": "Some of these results are doubtful; see the notes after them.", "structure": {"cell": {"a": 6.328, "b": 4.128, "c": 7.265, "beta": 107.87}, "sites": [["Na", "2e", 0.1181, 0.25, 0.3796], ["Na", "2e", 0.2593, 0.25, 0.9527], ["Zn", "2e", 0.5801, 0.25, 0.6736], ["As", "2e", 0.638, 0.25, 0.3198], ["H", "2e", 0.8445, 0.25, 0.829]], "relaxed_in": "r²SCAN", "starting_structure": "a calculated one from the Alexandria database"}, "values": {"electron_mass_mₑ": 0.3, "electron_masses_by_direction_mₑ": {"along b": 0.14, "at 9° from the normal to the bc plane": 0.39, "at 9° from c": 2.0}, "electron_density_of_states_mass_mₑ": 0.79, "effective_density_of_conduction_states_at_300_K_per_cm3": 1.7e+19, "conduction_bottom_at": "near k = (0.41, 0, 0.18)", "distance_to_the_next_conduction_band_eV": 0.12, "hole_mass_mₑ": 0.41, "hole_masses_by_direction_mₑ": {"along b": 0.15, "at 2° from c": 3.4, "at 2° from the normal to the bc plane": 20}, "hole_density_of_states_mass_mₑ": 1.7, "effective_density_of_valence_states_at_300_K_per_cm3": 5.6e+19, "valence_top_at": "Γ", "distance_to_the_next_valence_band_eV": 0.25}, "ground_state": {"method": "r²SCAN", "program": "dft", "energy_above_hull_meV_per_atom": 0, "magnetic_order": "none"}, "notes_on_the_results": {"notes": ["HSE06 puts the conduction bottom near k = (0, 0.46, 0), so the electrons' masses may differ from these."]}, "run_times": {"this_property": ["r²SCAN single point with band energies, 2 runs (10 atoms, 54 k-points): 8 s (bands at 1 k-point) and 20 s (bands at 84 k-points) on 4 vCPUs (Intel Xeon).", "r²SCAN single point with band energies, 4 runs (10 atoms, 54 k-points): from 4 s (bands at 252 k-points) to 10 s (bands at 320 k-points) on 16 vCPUs, summing to 31 s.", "BoltzTraP2, band interpolation and Boltzmann transport (10 atoms, 4 bands, 582 irreducible k-points): 5 s on 4 vCPUs (AMD EPYC).", "Together these used 10 vCPU-minutes."]}}